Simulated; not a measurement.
{"material": "amorphous La₀.₇Be₀.₃O₁.₃₅ on 4H-SiC", "family": "amorphous insulators on GaN and silicon carbide", "design": {"channel": "4H-SiC", "host": "La", "guest": "Be", "share": 0.3, "nitrogen": 0}, "what": "one periodic stack of amorphous La₀.₇Be₀.₃O₁.₃₅ and 4H-SiC(0001), with two interfaces", "formula": "Be12La28C120H24O66Si120", "method": "Quenched from the melt with the learned potential PET-MAD, and partly relaxed in r²SCAN with the channel's inner planes held. The barriers use this stack's line-up, HSE06 edges for the channel, and dielectric-dependent PBE0 edges for the vibrating glass. The channel is two mirrored halves, whose backs are capped with hydrogen and face each other across a gap.", "check_against_measurements": {"summary": "Barriers for holes were compared with 18 photoemission values from three groups, mostly of simple oxides on GaN. A change of insulator within one group's values was 0.63 eV off, against 1.03 eV for predicting no change, but among the metal oxides alone it was hardly better than predicting no change. Barriers for electrons failed the same check (1.6 eV off, no better than no change), and oxynitrides, the interface's own dipole and the other properties are unchecked.", "properties": {"barrier for holes": {"bar": "missed, with an error in a change of 0.63 eV, where 0.5 was allowed and predicting no change gives 1.03", "least_change_taken_as_resolved": "0.65 eV"}}, "failed": {"barrier for electrons": "an error in a change of 1.63 eV, against a bar of 0.50 and 1.60 for predicting no change"}}, "known_limit": "Against 12 measured cases on GaN and SiC, ten of this method's conduction edges were within about 0.8 eV, as often high as low. MgO's was about 3 eV too low, and that of an oxide of Al and Ti 1.5 eV too high. So a change in the barrier for electrons between insulators was no better than predicting none.", "caveats": ["By our own rule, a cell is partly crystallised if its cations' strongest Bragg peak is over half a perfect crystal's. Glassy ones have 0.15 to 0.4 of it, and some lie between.", "The hybrid's gaps of these glasses can miss those of real films by about 2 eV either way. Silica's is 9.9 eV against a measured 8.9 (Afanas'ev and Stesmans, 2000), and MgO's barriers on GaN are 2.3 eV for holes and 0.1 for electrons, against a measured 1.2 and 2.8 (Supardan and colleagues, 2019)."], "quench_ps": 13.8, "partly_crystallised": false, "strongest_bragg_peak_of_the_cations": 0.202, "barriers_ev": {"electrons": 0.253, "holes": 2.279}, "r2scan_gap_at_one_k_point_ev": 2.729, "largest_force_left_ev_angstrom": 0.408, "structure_from_learned_potential": {"lattice_angstrom": [[9.228, 5.328, 0.0], [-9.228, 5.328, 0.0], [0.0, 0.0, 45.628]], "sites_fractional": [["Si", 0.9937, 0.4993, 0.6003], ["Si", 0.1638, 0.829, 0.6009], ["Si", 0.0033, 0.002, 0.6024], ["Si", 0.1625, 0.336, 0.6005], ["Si", 0.3289, 0.6659, 0.599], ["Si", 0.3415, 0.162, 0.6007], ["Si", 0.496, 0.4994, 0.6024], ["Si", 0.6678, 0.832, 0.5996], ["Si", 0.5019, 0.9957, 0.5999], ["Si", 0.6673, 0.334, 0.6003], ["Si", 0.8297, 0.6618, 0.5992], ["Si", 0.8302, 0.1641, 0.6014], ["C", 0.1617, 0.6635, 0.5862], ["C", 0.3328, 0.9934, 0.5868], ["C", 0.1712, 0.1687, 0.5886], ["C", 0.3313, 0.4997, 0.587], ["C", 0.4998, 0.8299, 0.586], ["C", 0.5009, 0.3349, 0.5874], ["C", 0.6636, 0.6639, 0.5872], ["C", 0.8356, 0.0007, 0.5873], ["C", 0.6656, 0.1659, 0.5869], ["C", 0.8308, 0.4981, 0.5853], ["C", 0.9987, 0.8328, 0.5876], ["C", 0.9948, 0.3317, 0.5872], ["Si", 0.1654, 0.6661, 0.5451], ["Si", 0.3331, 0.9987, 0.5454], ["Si", 0.1675, 0.167, 0.5462], ["Si", 0.3332, 0.4997, 0.5455], ["Si", 0.5, 0.8328, 0.545], ["Si", 0.5002, 0.3341, 0.5458], ["Si", 0.6656, 0.6658, 0.5455], ["Si", 0.8341, 0.0005, 0.5457], ["Si", 0.6667, 0.1667, 0.5455], ["Si", 0.8329, 0.4995, 0.5448], ["Si", 0.9999, 0.8336, 0.5458], ["Si", 0.9987, 0.3328, 0.5456], ["C", 0.1667, 0.5, 0.5317], ["C", 0.3333, 0.8333, 0.5317], ["C", 0.1667, 1.0, 0.5317], ["C", 0.3333, 0.3333, 0.5317], ["C", 0.5, 0.6667, 0.5317], ["C", 0.5, 0.1667, 0.5317], ["C", 0.6667, 0.5, 0.5317], ["C", 0.8333, 0.8333, 0.5317], ["C", 0.6667, 1.0, 0.5317], ["C", 0.8333, 0.3333, 0.5317], ["C", 0.0, 0.6667, 0.5317], ["C", 0.0, 0.1667, 0.5317], ["Si", 0.1667, 0.5, 0.4902], ["Si", 0.3333, 0.8333, 0.4902], ["Si", 0.1667, 1.0, 0.4902], ["Si", 0.3333, 0.3333, 0.4902], ["Si", 0.5, 0.6667, 0.4902], ["Si", 0.5, 0.1667, 0.4902], ["Si", 0.6667, 0.5, 0.4902], ["Si", 0.8333, 0.8333, 0.4902], ["Si", 0.6667, 1.0, 0.4902], ["Si", 0.8333, 0.3333, 0.4902], ["Si", 0.0, 0.6667, 0.4902], ["Si", 0.0, 0.1667, 0.4902], ["C", 0.1667, 0.6667, 0.4764], ["C", 0.3333, 0.0, 0.4764], ["C", 0.1667, 0.1667, 0.4764], ["C", 0.3333, 0.5, 0.4764], ["C", 0.5, 0.8333, 0.4764], ["C", 0.5, 0.3333, 0.4764], ["C", 0.6667, 0.6667, 0.4764], ["C", 0.8333, 0.0, 0.4764], ["C", 0.6667, 0.1667, 0.4764], ["C", 0.8333, 0.5, 0.4764], ["C", 0.0, 0.8333, 0.4764], ["C", 0.0, 0.3333, 0.4764], ["Si", 0.1667, 0.6667, 0.435], ["Si", 0.3333, 0.0, 0.435], ["Si", 0.1667, 0.1667, 0.435], ["Si", 0.3333, 0.5, 0.435], ["Si", 0.5, 0.8333, 0.435], ["Si", 0.5, 0.3333, 0.435], ["Si", 0.6667, 0.6667, 0.435], ["Si", 0.8333, 0.0, 0.435], ["Si", 0.6667, 0.1667, 0.435], ["Si", 0.8333, 0.5, 0.435], ["Si", 0.0, 0.8333, 0.435], ["Si", 0.0, 0.3333, 0.435], ["C", 1.0, 0.5, 0.4214], ["C", 0.1667, 0.8333, 0.4214], ["C", 0.0, 0.0, 0.4214], ["C", 0.1667, 0.3333, 0.4214], ["C", 0.3333, 0.6667, 0.4214], ["C", 0.3333, 0.1667, 0.4214], ["C", 0.5, 0.5, 0.4214], ["C", 0.6667, 0.8333, 0.4214], ["C", 0.5, 1.0, 0.4214], ["C", 0.6667, 0.3333, 0.4214], ["C", 0.8333, 0.6667, 0.4214], ["C", 0.8333, 0.1667, 0.4214], ["Si", 1.0, 0.5, 0.3799], ["Si", 0.1667, 0.8333, 0.3799], ["Si", 0.0, 0.0, 0.3799], ["Si", 0.1667, 0.3333, 0.3799], ["Si", 0.3333, 0.6667, 0.3799], ["Si", 0.3333, 0.1667, 0.3799], ["Si", 0.5, 0.5, 0.3799], ["Si", 0.6667, 0.8333, 0.3799], ["Si", 0.5, 1.0, 0.3799], ["Si", 0.6667, 0.3333, 0.3799], ["Si", 0.8333, 0.6667, 0.3799], ["Si", 0.8333, 0.1667, 0.3799], ["C", 0.1667, 0.6667, 0.366], ["C", 0.3333, 0.0, 0.366], ["C", 0.1667, 0.1667, 0.366], ["C", 0.3333, 0.5, 0.366], ["C", 0.5, 0.8333, 0.366], ["C", 0.5, 0.3333, 0.366], ["C", 0.6667, 0.6667, 0.366], ["C", 0.8333, 0.0, 0.366], ["C", 0.6667, 0.1667, 0.366], ["C", 0.8333, 0.5, 0.366], ["C", 0.0, 0.8333, 0.366], ["C", 0.0, 0.3333, 0.366], ["H", 0.1667, 0.6667, 0.3426], ["H", 0.3333, 0.0, 0.3426], ["H", 0.1667, 0.1667, 0.3426], ["H", 0.3333, 0.5, 0.3426], ["H", 0.5, 0.8333, 0.3426], ["H", 0.5, 0.3333, 0.3426], ["H", 0.6667, 0.6667, 0.3426], ["H", 0.8333, 0.0, 0.3426], ["H", 0.6667, 0.1667, 0.3426], ["H", 0.8333, 0.5, 0.3426], ["H", 0.0, 0.8333, 0.3426], ["H", 0.0, 0.3333, 0.3426], ["Si", 0.0041, 0.5078, 0.9981], ["Si", 0.1684, 0.8368, 0.9998], ["Si", 0.0016, 0.0089, 0.9989], ["Si", 0.1664, 0.3371, 0.0017], ["Si", 0.3315, 0.6699, 0.0014], ["Si", 0.3367, 0.1675, 0.9998], ["Si", 0.5003, 0.5033, 0.9991], ["Si", 0.6663, 0.8337, 0.9995], ["Si", 0.5054, 0.0014, 0.9985], ["Si", 0.667, 0.3338, 0.999], ["Si", 0.8298, 0.6676, 0.9994], ["Si", 0.8354, 0.1721, 0.0021], ["C", 0.1659, 0.6707, 0.0145], ["C", 0.3369, 0.001, 0.013], ["C", 0.1692, 0.1695, 0.0138], ["C", 0.3345, 0.503, 0.0136], ["C", 0.5017, 0.835, 0.0135], ["C", 0.5009, 0.3365, 0.013], ["C", 0.6659, 0.6681, 0.014], ["C", 0.833, 0.0016, 0.0136], ["C", 0.6667, 0.1681, 0.0138], ["C", 0.835, 0.5031, 0.0124], ["C", 0.9997, 0.8377, 0.0117], ["C", 0.0012, 0.3404, 0.0143], ["Si", 0.166, 0.6671, 0.0554], ["Si", 0.3343, 1.0, 0.0548], ["Si", 0.167, 0.1667, 0.0552], ["Si", 0.3339, 0.5004, 0.0553], ["Si", 0.5006, 0.834, 0.0551], ["Si", 0.5002, 0.3341, 0.0548], ["Si", 0.6664, 0.6667, 0.0552], ["Si", 0.8332, 0.9997, 0.0551], ["Si", 0.6661, 0.1667, 0.0552], ["Si", 0.8338, 0.5005, 0.0545], ["Si", 0.9998, 0.8342, 0.0545], ["Si", 0.0001, 0.3353, 0.0555], ["C", 0.1667, 0.5, 0.0689], ["C", 0.3333, 0.8333, 0.0689], ["C", 0.1667, 1.0, 0.0689], ["C", 0.3333, 0.3333, 0.0689], ["C", 0.5, 0.6667, 0.0689], ["C", 0.5, 0.1667, 0.0689], ["C", 0.6667, 0.5, 0.0689], ["C", 0.8333, 0.8333, 0.0689], ["C", 0.6667, 1.0, 0.0689], ["C", 0.8333, 0.3333, 0.0689], ["C", 0.0, 0.6667, 0.0689], ["C", 0.0, 0.1667, 0.0689], ["Si", 0.1667, 0.5, 0.1104], ["Si", 0.3333, 0.8333, 0.1104], ["Si", 0.1667, 1.0, 0.1104], ["Si", 0.3333, 0.3333, 0.1104], ["Si", 0.5, 0.6667, 0.1104], ["Si", 0.5, 0.1667, 0.1104], ["Si", 0.6667, 0.5, 0.1104], ["Si", 0.8333, 0.8333, 0.1104], ["Si", 0.6667, 1.0, 0.1104], ["Si", 0.8333, 0.3333, 0.1104], ["Si", 0.0, 0.6667, 0.1104], ["Si", 0.0, 0.1667, 0.1104], ["C", 0.1667, 0.6667, 0.1242], ["C", 0.3333, 0.0, 0.1242], ["C", 0.1667, 0.1667, 0.1242], ["C", 0.3333, 0.5, 0.1242], ["C", 0.5, 0.8333, 0.1242], ["C", 0.5, 0.3333, 0.1242], ["C", 0.6667, 0.6667, 0.1242], ["C", 0.8333, 0.0, 0.1242], ["C", 0.6667, 0.1667, 0.1242], ["C", 0.8333, 0.5, 0.1242], ["C", 0.0, 0.8333, 0.1242], ["C", 0.0, 0.3333, 0.1242], ["Si", 0.1667, 0.6667, 0.1656], ["Si", 0.3333, 0.0, 0.1656], ["Si", 0.1667, 0.1667, 0.1656], ["Si", 0.3333, 0.5, 0.1656], ["Si", 0.5, 0.8333, 0.1656], ["Si", 0.5, 0.3333, 0.1656], ["Si", 0.6667, 0.6667, 0.1656], ["Si", 0.8333, 0.0, 0.1656], ["Si", 0.6667, 0.1667, 0.1656], ["Si", 0.8333, 0.5, 0.1656], ["Si", 0.0, 0.8333, 0.1656], ["Si", 0.0, 0.3333, 0.1656], ["C", 1.0, 0.5, 0.1792], ["C", 0.1667, 0.8333, 0.1792], ["C", 0.0, 0.0, 0.1792], ["C", 0.1667, 0.3333, 0.1792], ["C", 0.3333, 0.6667, 0.1792], ["C", 0.3333, 0.1667, 0.1792], ["C", 0.5, 0.5, 0.1792], ["C", 0.6667, 0.8333, 0.1792], ["C", 0.5, 1.0, 0.1792], ["C", 0.6667, 0.3333, 0.1792], ["C", 0.8333, 0.6667, 0.1792], ["C", 0.8333, 0.1667, 0.1792], ["Si", 1.0, 0.5, 0.2207], ["Si", 0.1667, 0.8333, 0.2207], ["Si", 0.0, 0.0, 0.2207], ["Si", 0.1667, 0.3333, 0.2207], ["Si", 0.3333, 0.6667, 0.2207], ["Si", 0.3333, 0.1667, 0.2207], ["Si", 0.5, 0.5, 0.2207], ["Si", 0.6667, 0.8333, 0.2207], ["Si", 0.5, 1.0, 0.2207], ["Si", 0.6667, 0.3333, 0.2207], ["Si", 0.8333, 0.6667, 0.2207], ["Si", 0.8333, 0.1667, 0.2207], ["C", 0.1667, 0.6667, 0.2346], ["C", 0.3333, 0.0, 0.2346], ["C", 0.1667, 0.1667, 0.2346], ["C", 0.3333, 0.5, 0.2346], ["C", 0.5, 0.8333, 0.2346], ["C", 0.5, 0.3333, 0.2346], ["C", 0.6667, 0.6667, 0.2346], ["C", 0.8333, 0.0, 0.2346], ["C", 0.6667, 0.1667, 0.2346], ["C", 0.8333, 0.5, 0.2346], ["C", 0.0, 0.8333, 0.2346], ["C", 0.0, 0.3333, 0.2346], ["H", 0.1667, 0.6667, 0.258], ["H", 0.3333, 0.0, 0.258], ["H", 0.1667, 0.1667, 0.258], ["H", 0.3333, 0.5, 0.258], ["H", 0.5, 0.8333, 0.258], ["H", 0.5, 0.3333, 0.258], ["H", 0.6667, 0.6667, 0.258], ["H", 0.8333, 0.0, 0.258], ["H", 0.6667, 0.1667, 0.258], ["H", 0.8333, 0.5, 0.258], ["H", 0.0, 0.8333, 0.258], ["H", 0.0, 0.3333, 0.258], ["O", 0.3058, 0.6817, 0.8111], ["La", 0.6851, 0.207, 0.8579], ["La", 0.0676, 0.4809, 0.8192], ["O", 0.6658, 0.3266, 0.964], ["La", 0.2616, 0.262, 0.9293], ["O", 0.6706, 0.8423, 0.6356], ["O", 0.4396, 0.2362, 0.6981], ["O", 0.4909, 0.7067, 0.8671], ["O", 0.8066, 0.6263, 0.7509], ["La", 0.7276, 0.0543, 0.926], ["O", 0.0069, 0.2858, 0.7813], ["O", 0.2724, 0.4585, 0.9019], ["O", 0.684, 0.3468, 0.6364], ["O", 0.7793, 0.0454, 0.8468], ["La", 0.2288, 0.2209, 0.8025], ["La", 0.9685, 0.8404, 0.9256], ["O", 0.8109, 0.5082, 0.685], ["La", 0.6507, 0.517, 0.7967], ["O", 0.1744, 0.0306, 0.9062], ["O", 0.233, 0.3086, 0.7504], ["O", 0.8146, 0.1489, 0.6381], ["Be", 0.8393, 0.7772, 0.7384], ["O", 0.9128, 0.6138, 0.8956], ["Be", 0.2473, 0.7534, 0.6525], ["La", 0.575, 0.161, 0.6733], ["O", 0.9716, 0.4995, 0.6363], ["O", 0.6621, 0.8182, 0.963], ["O", 0.6401, 0.9616, 0.682], ["O", 0.29, 0.7561, 0.6848], ["Be", 0.2202, 0.3814, 0.7166], ["O", 0.1491, 0.3465, 0.6361], ["La", 0.8164, 0.0057, 0.7983], ["O", 0.939, 0.9288, 0.7525], ["O", 0.4618, 0.5728, 0.7656], ["O", 0.1332, 0.4582, 0.7317], ["La", 0.0233, 0.4576, 0.9091], ["Be", 0.2651, 0.8501, 0.7069], ["O", 0.2022, 0.3516, 0.8393], ["O", 0.0322, 0.0293, 0.8241], ["O", 0.5217, 0.9937, 0.8905], ["O", 0.7727, 0.7749, 0.8091], ["La", 0.3313, 0.7029, 0.7623], ["Be", 0.1812, 0.6882, 0.9521], ["O", 0.6559, 0.6629, 0.916], ["La", 0.9893, 0.3536, 0.6726], ["O", 0.2277, 0.7189, 0.9171], ["Be", 0.6788, 0.9876, 0.648], ["La", 0.6829, 0.4443, 0.9227], ["O", 0.0806, 0.6304, 0.7738], ["O", 0.7196, 0.5511, 0.8526], ["O", 0.4557, 0.3303, 0.8216], ["La", 0.43, 0.6722, 0.923], ["La", 0.7944, 0.0278, 0.7209], ["O", 0.3173, 0.676, 0.6348], ["La", 0.2331, 0.0779, 0.7324], ["Be", 0.0004, 0.1941, 0.954], ["O", 0.1494, 0.3279, 0.9661], ["La", 0.013, 0.1577, 0.8686], ["O", 0.7436, 0.3493, 0.7858], ["Be", 0.3986, 0.419, 0.7561], ["Be", 0.8146, 0.4972, 0.6499], ["O", 0.8037, 0.2455, 0.7077], ["La", 0.3604, 0.0006, 0.927], ["La", 0.5243, 0.1192, 0.7766], ["O", 0.4604, 0.3094, 0.8983], ["O", 0.8214, 0.6393, 0.6349], ["La", 0.4299, 0.4476, 0.8632], ["O", 0.8611, 0.9451, 0.8975], ["O", 0.0045, 0.0362, 0.9627], ["O", 0.5253, 0.9898, 0.6354], ["O", 0.3143, 0.6727, 0.966], ["O", 0.8068, 0.6671, 0.9632], ["La", 0.2871, 0.2732, 0.6633], ["O", 0.3558, 0.9218, 0.7351], ["O", 0.7581, 0.2747, 0.9059], ["La", 0.951, 0.8134, 0.67], ["O", 0.0141, 0.0041, 0.6382], ["O", 0.0275, 0.5356, 0.9619], ["O", 0.1623, 0.8161, 0.637], ["O", 0.0052, 0.6622, 0.8374], ["La", 0.9013, 0.4562, 0.7463], ["La", 0.4811, 0.7006, 0.6718], ["O", 0.8546, 0.1791, 0.9665], ["O", 0.3404, 0.1591, 0.964], ["O", 0.5197, 0.9977, 0.9624], ["O", 0.5099, 0.5221, 0.9626], ["O", 0.2471, 0.0231, 0.7815], ["O", 0.1432, 0.8885, 0.7009], ["O", 0.3709, 0.1546, 0.6356], ["O", 0.1033, 0.2356, 0.6985], ["O", 0.761, 0.7707, 0.7081], ["O", 0.4905, 0.3427, 0.7558], ["Be", 0.8832, 0.6046, 0.8618], ["O", 0.3752, 0.4784, 0.7006], ["La", 0.0212, 0.8154, 0.7969], ["La", 0.6144, 0.494, 0.7124], ["La", 0.3816, 0.8313, 0.8507], ["O", 0.5166, 0.0309, 0.822], ["O", 0.9443, 0.3483, 0.8599], ["O", 0.6547, 0.9965, 0.7612], ["La", 0.7308, 0.782, 0.863], ["Be", 0.1101, 0.3455, 0.7562], ["Be", 0.6631, 0.6735, 0.9518], ["O", 0.4814, 0.5025, 0.6384], ["O", 0.1695, 0.8286, 0.9633], ["O", 0.9981, 0.2179, 0.9192]]}, "structure_after_r2scan": {"lattice_angstrom": [[9.228, 5.328, 0.0], [-9.228, 5.328, 0.0], [0.0, 0.0, 45.628]], "sites_fractional": [["Si", 0.9942, 0.4976, 0.6006], ["Si", 0.1647, 0.8286, 0.6009], ["Si", 0.0032, 0.0019, 0.6021], ["Si", 0.1618, 0.3353, 0.6004], ["Si", 0.3292, 0.6654, 0.5989], ["Si", 0.3411, 0.1598, 0.6006], ["Si", 0.497, 0.5, 0.602], ["Si", 0.668, 0.8309, 0.5993], ["Si", 0.5017, 0.9945, 0.5997], ["Si", 0.667, 0.3327, 0.6006], ["Si", 0.8297, 0.6599, 0.5997], ["Si", 0.8294, 0.1626, 0.6012], ["C", 0.1618, 0.6626, 0.5864], ["C", 0.3329, 0.9924, 0.5866], ["C", 0.1714, 0.1683, 0.5886], ["C", 0.3311, 0.4991, 0.5869], ["C", 0.4999, 0.829, 0.5858], ["C", 0.5007, 0.3339, 0.5876], ["C", 0.665, 0.6634, 0.5871], ["C", 0.8354, 0.9999, 0.5871], ["C", 0.6653, 0.1652, 0.5868], ["C", 0.8311, 0.497, 0.5856], ["C", 0.9985, 0.8318, 0.588], ["C", 0.9944, 0.3304, 0.5872], ["Si", 0.1653, 0.6657, 0.5452], ["Si", 0.3331, 0.9983, 0.5453], ["Si", 0.1678, 0.1671, 0.5462], ["Si", 0.3331, 0.4997, 0.5455], ["Si", 0.4999, 0.8325, 0.545], ["Si", 0.5003, 0.3339, 0.5458], ["Si", 0.666, 0.6657, 0.5455], ["Si", 0.8341, 0.0003, 0.5456], ["Si", 0.6666, 0.1667, 0.5455], ["Si", 0.8329, 0.4992, 0.545], ["Si", 0.9997, 0.8331, 0.5459], ["Si", 0.9984, 0.3326, 0.5455], ["C", 0.1667, 0.5, 0.5317], ["C", 0.3333, 0.8333, 0.5317], ["C", 0.1667, 1.0, 0.5317], ["C", 0.3333, 0.3333, 0.5317], ["C", 0.5, 0.6667, 0.5317], ["C", 0.5, 0.1667, 0.5317], ["C", 0.6667, 0.5, 0.5317], ["C", 0.8333, 0.8333, 0.5317], ["C", 0.6667, 1.0, 0.5317], ["C", 0.8333, 0.3333, 0.5317], ["C", 0.0, 0.6667, 0.5317], ["C", 0.0, 0.1667, 0.5317], ["Si", 0.1667, 0.5, 0.4902], ["Si", 0.3333, 0.8333, 0.4902], ["Si", 0.1667, 1.0, 0.4902], ["Si", 0.3333, 0.3333, 0.4902], ["Si", 0.5, 0.6667, 0.4902], ["Si", 0.5, 0.1667, 0.4902], ["Si", 0.6667, 0.5, 0.4902], ["Si", 0.8333, 0.8333, 0.4902], ["Si", 0.6667, 1.0, 0.4902], ["Si", 0.8333, 0.3333, 0.4902], ["Si", 0.0, 0.6667, 0.4902], ["Si", 0.0, 0.1667, 0.4902], ["C", 0.1667, 0.6667, 0.4764], ["C", 0.3333, 0.0, 0.4764], ["C", 0.1667, 0.1667, 0.4764], ["C", 0.3333, 0.5, 0.4764], ["C", 0.5, 0.8333, 0.4764], ["C", 0.5, 0.3333, 0.4764], ["C", 0.6667, 0.6667, 0.4764], ["C", 0.8333, 0.0, 0.4764], ["C", 0.6667, 0.1667, 0.4764], ["C", 0.8333, 0.5, 0.4764], ["C", 0.0, 0.8333, 0.4764], ["C", 0.0, 0.3333, 0.4764], ["Si", 0.1667, 0.6667, 0.435], ["Si", 0.3333, 0.0, 0.435], ["Si", 0.1667, 0.1667, 0.435], ["Si", 0.3333, 0.5, 0.435], ["Si", 0.5, 0.8333, 0.435], ["Si", 0.5, 0.3333, 0.435], ["Si", 0.6667, 0.6667, 0.435], ["Si", 0.8333, 0.0, 0.435], ["Si", 0.6667, 0.1667, 0.435], ["Si", 0.8333, 0.5, 0.435], ["Si", 0.0, 0.8333, 0.435], ["Si", 0.0, 0.3333, 0.435], ["C", 1.0, 0.5, 0.4214], ["C", 0.1667, 0.8333, 0.4214], ["C", 0.0, 0.0, 0.4214], ["C", 0.1667, 0.3333, 0.4214], ["C", 0.3333, 0.6667, 0.4214], ["C", 0.3333, 0.1667, 0.4214], ["C", 0.5, 0.5, 0.4214], ["C", 0.6667, 0.8333, 0.4214], ["C", 0.5, 1.0, 0.4214], ["C", 0.6667, 0.3333, 0.4214], ["C", 0.8333, 0.6667, 0.4214], ["C", 0.8333, 0.1667, 0.4214], ["Si", 1.0, 0.5, 0.3799], ["Si", 0.1667, 0.8333, 0.3799], ["Si", 0.0, 0.0, 0.3799], ["Si", 0.1667, 0.3333, 0.3799], ["Si", 0.3333, 0.6667, 0.3799], ["Si", 0.3333, 0.1667, 0.3799], ["Si", 0.5, 0.5, 0.3799], ["Si", 0.6667, 0.8333, 0.3799], ["Si", 0.5, 1.0, 0.3799], ["Si", 0.6667, 0.3333, 0.3799], ["Si", 0.8333, 0.6667, 0.3799], ["Si", 0.8333, 0.1667, 0.3799], ["C", 0.1667, 0.6667, 0.366], ["C", 0.3333, 0.0, 0.366], ["C", 0.1667, 0.1667, 0.366], ["C", 0.3333, 0.5, 0.366], ["C", 0.5, 0.8333, 0.366], ["C", 0.5, 0.3333, 0.366], ["C", 0.6667, 0.6667, 0.366], ["C", 0.8333, 0.0, 0.366], ["C", 0.6667, 0.1667, 0.366], ["C", 0.8333, 0.5, 0.366], ["C", 0.0, 0.8333, 0.366], ["C", 0.0, 0.3333, 0.366], ["H", 0.1667, 0.6667, 0.3426], ["H", 0.3333, 0.0, 0.3426], ["H", 0.1667, 0.1667, 0.3426], ["H", 0.3333, 0.5, 0.3426], ["H", 0.5, 0.8333, 0.3426], ["H", 0.5, 0.3333, 0.3426], ["H", 0.6667, 0.6667, 0.3426], ["H", 0.8333, 0.0, 0.3426], ["H", 0.6667, 0.1667, 0.3426], ["H", 0.8333, 0.5, 0.3426], ["H", 0.0, 0.8333, 0.3426], ["H", 0.0, 0.3333, 0.3426], ["Si", 0.0027, 0.5045, 0.999], ["Si", 0.1676, 0.8345, 0.0004], ["Si", 0.0012, 0.0075, 0.9991], ["Si", 0.1661, 0.3353, 0.0015], ["Si", 0.3323, 0.6687, 0.0015], ["Si", 0.3366, 0.166, 0.9998], ["Si", 0.5005, 0.5015, 0.9993], ["Si", 0.6658, 0.8323, 0.9997], ["Si", 0.5058, 0.0009, 0.9993], ["Si", 0.6678, 0.3328, 0.9998], ["Si", 0.8295, 0.6656, 0.0], ["Si", 0.8351, 0.1706, 0.0021], ["C", 0.1659, 0.6686, 0.0147], ["C", 0.3362, 0.9997, 0.0132], ["C", 0.1693, 0.1683, 0.0138], ["C", 0.3343, 0.5015, 0.0135], ["C", 0.5016, 0.8338, 0.0138], ["C", 0.5009, 0.335, 0.0132], ["C", 0.6658, 0.6671, 0.0142], ["C", 0.8326, 0.0003, 0.0136], ["C", 0.6675, 0.1675, 0.0142], ["C", 0.8349, 0.5019, 0.013], ["C", 0.9994, 0.8364, 0.0119], ["C", 0.0012, 0.3381, 0.0145], ["Si", 0.1661, 0.6668, 0.0555], ["Si", 0.3342, 0.9997, 0.0549], ["Si", 0.1671, 0.1666, 0.0551], ["Si", 0.3337, 0.5, 0.0551], ["Si", 0.5005, 0.8336, 0.0551], ["Si", 0.5, 0.3338, 0.0547], ["Si", 0.6661, 0.6664, 0.0552], ["Si", 0.8329, 0.9994, 0.0551], ["Si", 0.6664, 0.1665, 0.0553], ["Si", 0.8338, 0.5003, 0.0547], ["Si", 0.9997, 0.8341, 0.0546], ["Si", 0.0001, 0.3348, 0.0554], ["C", 0.1667, 0.5, 0.0689], ["C", 0.3333, 0.8333, 0.0689], ["C", 0.1667, 1.0, 0.0689], ["C", 0.3333, 0.3333, 0.0689], ["C", 0.5, 0.6667, 0.0689], ["C", 0.5, 0.1667, 0.0689], ["C", 0.6667, 0.5, 0.0689], ["C", 0.8333, 0.8333, 0.0689], ["C", 0.6667, 1.0, 0.0689], ["C", 0.8333, 0.3333, 0.0689], ["C", 0.0, 0.6667, 0.0689], ["C", 0.0, 0.1667, 0.0689], ["Si", 0.1667, 0.5, 0.1104], ["Si", 0.3333, 0.8333, 0.1104], ["Si", 0.1667, 1.0, 0.1104], ["Si", 0.3333, 0.3333, 0.1104], ["Si", 0.5, 0.6667, 0.1104], ["Si", 0.5, 0.1667, 0.1104], ["Si", 0.6667, 0.5, 0.1104], ["Si", 0.8333, 0.8333, 0.1104], ["Si", 0.6667, 1.0, 0.1104], ["Si", 0.8333, 0.3333, 0.1104], ["Si", 0.0, 0.6667, 0.1104], ["Si", 0.0, 0.1667, 0.1104], ["C", 0.1667, 0.6667, 0.1242], ["C", 0.3333, 0.0, 0.1242], ["C", 0.1667, 0.1667, 0.1242], ["C", 0.3333, 0.5, 0.1242], ["C", 0.5, 0.8333, 0.1242], ["C", 0.5, 0.3333, 0.1242], ["C", 0.6667, 0.6667, 0.1242], ["C", 0.8333, 0.0, 0.1242], ["C", 0.6667, 0.1667, 0.1242], ["C", 0.8333, 0.5, 0.1242], ["C", 0.0, 0.8333, 0.1242], ["C", 0.0, 0.3333, 0.1242], ["Si", 0.1667, 0.6667, 0.1656], ["Si", 0.3333, 0.0, 0.1656], ["Si", 0.1667, 0.1667, 0.1656], ["Si", 0.3333, 0.5, 0.1656], ["Si", 0.5, 0.8333, 0.1656], ["Si", 0.5, 0.3333, 0.1656], ["Si", 0.6667, 0.6667, 0.1656], ["Si", 0.8333, 0.0, 0.1656], ["Si", 0.6667, 0.1667, 0.1656], ["Si", 0.8333, 0.5, 0.1656], ["Si", 0.0, 0.8333, 0.1656], ["Si", 0.0, 0.3333, 0.1656], ["C", 1.0, 0.5, 0.1792], ["C", 0.1667, 0.8333, 0.1792], ["C", 0.0, 0.0, 0.1792], ["C", 0.1667, 0.3333, 0.1792], ["C", 0.3333, 0.6667, 0.1792], ["C", 0.3333, 0.1667, 0.1792], ["C", 0.5, 0.5, 0.1792], ["C", 0.6667, 0.8333, 0.1792], ["C", 0.5, 1.0, 0.1792], ["C", 0.6667, 0.3333, 0.1792], ["C", 0.8333, 0.6667, 0.1792], ["C", 0.8333, 0.1667, 0.1792], ["Si", 1.0, 0.5, 0.2207], ["Si", 0.1667, 0.8333, 0.2207], ["Si", 0.0, 0.0, 0.2207], ["Si", 0.1667, 0.3333, 0.2207], ["Si", 0.3333, 0.6667, 0.2207], ["Si", 0.3333, 0.1667, 0.2207], ["Si", 0.5, 0.5, 0.2207], ["Si", 0.6667, 0.8333, 0.2207], ["Si", 0.5, 1.0, 0.2207], ["Si", 0.6667, 0.3333, 0.2207], ["Si", 0.8333, 0.6667, 0.2207], ["Si", 0.8333, 0.1667, 0.2207], ["C", 0.1667, 0.6667, 0.2346], ["C", 0.3333, 0.0, 0.2346], ["C", 0.1667, 0.1667, 0.2346], ["C", 0.3333, 0.5, 0.2346], ["C", 0.5, 0.8333, 0.2346], ["C", 0.5, 0.3333, 0.2346], ["C", 0.6667, 0.6667, 0.2346], ["C", 0.8333, 0.0, 0.2346], ["C", 0.6667, 0.1667, 0.2346], ["C", 0.8333, 0.5, 0.2346], ["C", 0.0, 0.8333, 0.2346], ["C", 0.0, 0.3333, 0.2346], ["H", 0.1667, 0.6667, 0.258], ["H", 0.3333, 0.0, 0.258], ["H", 0.1667, 0.1667, 0.258], ["H", 0.3333, 0.5, 0.258], ["H", 0.5, 0.8333, 0.258], ["H", 0.5, 0.3333, 0.258], ["H", 0.6667, 0.6667, 0.258], ["H", 0.8333, 0.0, 0.258], ["H", 0.6667, 0.1667, 0.258], ["H", 0.8333, 0.5, 0.258], ["H", 0.0, 0.8333, 0.258], ["H", 0.0, 0.3333, 0.258], ["O", 0.3362, 0.7126, 0.8104], ["La", 0.6904, 0.2715, 0.8547], ["La", 0.0954, 0.5032, 0.8187], ["O", 0.6712, 0.3266, 0.9647], ["La", 0.2582, 0.2526, 0.9291], ["O", 0.6712, 0.8407, 0.6354], ["O", 0.4449, 0.2401, 0.6965], ["O", 0.5112, 0.6804, 0.8642], ["O", 0.8153, 0.6302, 0.75], ["La", 0.7248, 0.0461, 0.9265], ["O", 0.0177, 0.3121, 0.7801], ["O", 0.2691, 0.4551, 0.9015], ["O", 0.6838, 0.3439, 0.6368], ["O", 0.7426, 0.9879, 0.8458], ["La", 0.2235, 0.2225, 0.8009], ["La", 0.9699, 0.8365, 0.9273], ["O", 0.8179, 0.4977, 0.6854], ["La", 0.6496, 0.5167, 0.7944], ["O", 0.1784, 0.022, 0.9082], ["O", 0.2362, 0.319, 0.7496], ["O", 0.8127, 0.1461, 0.638], ["Be", 0.8416, 0.7777, 0.7372], ["O", 0.9099, 0.6153, 0.8943], ["Be", 0.2537, 0.7581, 0.6523], ["La", 0.5711, 0.1523, 0.673], ["O", 0.9719, 0.4942, 0.6368], ["O", 0.6617, 0.8158, 0.963], ["O", 0.6424, 0.9592, 0.6816], ["O", 0.2997, 0.768, 0.6845], ["Be", 0.2223, 0.3779, 0.7148], ["O", 0.148, 0.3459, 0.6361], ["La", 0.8088, 0.981, 0.7979], ["O", 0.928, 0.9273, 0.7531], ["O", 0.469, 0.5786, 0.7656], ["O", 0.1227, 0.4461, 0.7261], ["La", 0.0264, 0.4548, 0.9105], ["Be", 0.2724, 0.8608, 0.7064], ["O", 0.1933, 0.3441, 0.8392], ["O", 0.0275, 0.0333, 0.8233], ["O", 0.5025, 0.9184, 0.8992], ["O", 0.7829, 0.7614, 0.8098], ["La", 0.3693, 0.7334, 0.762], ["Be", 0.1754, 0.6775, 0.9534], ["O", 0.66, 0.6598, 0.9167], ["La", 0.9842, 0.3412, 0.6728], ["O", 0.2087, 0.697, 0.9189], ["Be", 0.6787, 0.9849, 0.6474], ["La", 0.6807, 0.4395, 0.9243], ["O", 0.0984, 0.6401, 0.773], ["O", 0.728, 0.5131, 0.8504], ["O", 0.453, 0.3275, 0.8197], ["La", 0.4298, 0.6735, 0.9219], ["La", 0.7831, 0.017, 0.7219], ["O", 0.3182, 0.6755, 0.6349], ["La", 0.2423, 0.0911, 0.7302], ["Be", 0.9994, 0.1903, 0.9539], ["O", 0.149, 0.3238, 0.9657], ["La", 0.9871, 0.1518, 0.8666], ["O", 0.7426, 0.3557, 0.7834], ["Be", 0.4024, 0.4268, 0.7539], ["Be", 0.8203, 0.493, 0.6499], ["O", 0.7999, 0.2366, 0.7102], ["La", 0.3542, 0.9805, 0.9282], ["La", 0.5272, 0.1322, 0.776], ["O", 0.4662, 0.3035, 0.8977], ["O", 0.8234, 0.6362, 0.6356], ["La", 0.4175, 0.4311, 0.8629], ["O", 0.8679, 0.9422, 0.897], ["O", 0.0029, 0.0333, 0.9628], ["O", 0.5243, 0.9863, 0.6352], ["O", 0.3154, 0.6719, 0.966], ["O", 0.8063, 0.6632, 0.9638], ["La", 0.2956, 0.2803, 0.6612], ["O", 0.3762, 0.9508, 0.7317], ["O", 0.7425, 0.259, 0.903], ["La", 0.961, 0.8196, 0.6683], ["O", 0.0148, 0.0075, 0.6379], ["O", 0.0239, 0.5284, 0.9627], ["O", 0.165, 0.8178, 0.6371], ["O", 0.0106, 0.6644, 0.8355], ["La", 0.9117, 0.4609, 0.7453], ["La", 0.483, 0.7002, 0.6709], ["O", 0.8549, 0.1776, 0.9664], ["O", 0.34, 0.1565, 0.9641], ["O", 0.5218, 0.9992, 0.9634], ["O", 0.512, 0.5189, 0.9628], ["O", 0.2516, 0.0303, 0.78], ["O", 0.1417, 0.8874, 0.7021], ["O", 0.3678, 0.1484, 0.6356], ["O", 0.116, 0.2263, 0.6977], ["O", 0.7627, 0.7689, 0.707], ["O", 0.491, 0.347, 0.7535], ["Be", 0.8958, 0.5945, 0.8604], ["O", 0.3809, 0.4803, 0.7006], ["La", 0.0332, 0.8129, 0.795], ["La", 0.6236, 0.4939, 0.7101], ["La", 0.4726, 0.8651, 0.8484], ["O", 0.5453, 0.0783, 0.8224], ["O", 0.9407, 0.3578, 0.857], ["O", 0.6261, 0.9578, 0.7626], ["La", 0.7511, 0.7607, 0.8649], ["Be", 0.1128, 0.3555, 0.7537], ["Be", 0.6617, 0.6696, 0.9522], ["O", 0.4843, 0.5055, 0.6381], ["O", 0.166, 0.822, 0.9639], ["O", 0.997, 0.2137, 0.9187]]}, "definitions": "The barrier for holes is the channel's valence edge less the insulator's, and that for electrons is the insulator's conduction edge less the channel's. By our own rule, the glass's valence edge passes over one filled level for every 20 anions, which in oxides usually puts it 0.2 to 0.7 eV under the highest, and with nitrogen can put it further. Its conduction edge passes over up to as many empty levels that are spread over fewer than ten atoms.", "run_times": ["r²SCAN and HSE06 on the channel's crystal (8 atoms): 8 s on 16 vCPUs (Intel Xeon).", "melt, quench and vibrations of the glass with PET-MAD, 6 runs (101 atoms): 2,463 to 2,629 s each on 4 vCPUs (AMD EPYC).", "r²SCAN relaxation of the glass in the DFT code, 6 runs (101 atoms): 337 to 591 s each on 16 vCPUs (AMD EPYC, Intel Xeon).", "levels of the glass in the DFT code, once with HSE06 and twice with dielectric-dependent PBE0, 6 runs (101 atoms): 236 to 787 s each on 16 vCPUs (AMD EPYC, Intel Xeon).", "melt and quench of the insulator on the channel with PET-MAD, 10 runs (274 atoms): 826 to 1,946 s each on 16 vCPUs (AMD EPYC, Intel Xeon).", "r²SCAN relaxation of the stack in the DFT code, 10 runs (370 atoms): 207 to 620 s each on 16 vCPUs (AMD EPYC, Intel Xeon)."]}